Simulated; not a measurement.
{"material": "amorphous SiO₂/largely crystalline HfO₂ with an oxide layer of 75% Dy and 25% Zr", "family": "dipole layers between amorphous silica and largely crystalline hafnia", "design": {"dopant": "Dy", "codopant": "Zr", "share": 25}, "added_cations_1e14_per_cm2": {"Dy": 5.44, "Zr": 1.81}, "method": "Learned potentials made this structure. NEP89 quenched the two films, and PET-MAD relaxed them, and then, with every mass set to 25 u, melted the middle of the stack at 5000 K, held it at 3200 K for 4.5 ps, cooled it to 1400 K in 9 ps and then to 100 K, and relaxed it. r²SCAN in our DFT code at 500 eV (PAW, Γ point, dipole correction) then relaxed it for up to 12 steps, towards 0.12 eV/Å. Atoms tagged 0 stayed where the potentials put them, and those tagged 2 moved as one body. The undoped stacks' and crystalline oxides' values were calculated beforehand in our DFT code, with the same PAW files. A threshold shift is the vacuum step of a blank, which is the same stack with a layer of HfO₂, less this stack's. The learned potential is poor for open 4f shells, so it melted Y in place of Dy, and only the DFT relaxation tells the two apart. There Dy is trivalent, with its 4f electrons held in the core, so their levels are left out of the gap.", "check_against_measurements": "This method missed its check: for six elements, differences between mean shifts were 0.32 V off, where 0.25 was allowed and predicting no change gives 0.44. That supports a large change's direction, and not its size. The other quantities are unchecked. Measured with Dy alone, in other stacks: about −0.25 V from a 1 nm cap, of which an unknown share reached the interface (Van Elshocht et al., Journal of Vacuum Science and Technology B 27, 209, 2009). No measured shift was compared for Zr.", "limits": "There is no silicon channel, gate metal or fixed charge, and the layer was put at the interface by hand. The potentials have no explicit long-range electrostatics. PET-MAD's energies favour large dipoles more than r²SCAN's do, so it probably exaggerates differences between layers. The slab's free faces can set its gap. The melt's height is fixed by an assumed volume for each oxide, which the added thickness mostly repeats.", "note": "This is one small glass. Its step scatters from glass to glass by 0.6 to 1.2 V, depending on the layer, so only the mean of many is a prediction. A state's shares are as our DFT code divides it among the atoms, and another division would give other shares.", "caution": "Some of these results are doubtful; see the notes after them.", "zero_of_the_shifts": "The blank only adds HfO₂ to HfO₂, which should shift nothing, yet its vacuum step lies 0.26 ± 0.05 V from that of the stack with no layer, for an unknown cause. So the zero of these shifts is unsure by about that much, and those from the blank were mostly more negative than the measured ones.", "threshold_shift_of_all_cells_V": {"mean": -0.361, "standard_error": 0.074, "cells": 127, "mean_from_the_stack_with_no_layer": -0.1}, "r2SCAN": {"vacuum_step_hafnia_less_silica_eV": -1.475, "slab_gap_eV": 3.959, "highest_filled_state_shares": {"O": 0.96, "Si": 0.02, "Hf": 0.0, "Dy": 0.02, "Zr": 0.01}, "lowest_empty_state_shares": {"O": 0.39, "Si": 0.0, "Hf": 0.61, "Dy": 0.0, "Zr": 0.0}, "threshold_shift_V": 0.741, "largest_force_left_eV_per_angstrom": 0.104, "dopants": {"Dy": {"effective_coordination_number": 5.33, "oxygen_bond_angstrom": 2.271, "share_of_its_oxygens_on_Si": 0.31, "share_of_its_oxygens_on_Hf": 0.62}, "Zr": {"effective_coordination_number": 5.29, "oxygen_bond_angstrom": 2.1, "share_of_its_oxygens_on_Si": 0.6, "share_of_its_oxygens_on_Hf": 0.1}}, "Si_O_Si_bridges": 43, "oxygens_on_one_Si": 10, "O_O_bonds": 0}, "structure_from_the_learned_potentials": {"cell_angstrom": [10.5, 10.5, 29.0], "elements": "O O Si O O O O O O O Si O O O Si Si O O Si Si O O Si Si O O Si O Si Si O Si Si Si Si Si O Si Si O Si O Si O O O O O Si O O O O O O Si O O O O O O O Si O O Si O O O O O O Hf Hf Hf O O O Hf O O O O O Hf O O O Hf Hf Hf O O O Hf O O O O O Hf O O O O O O O Hf O O O O Hf O Hf O O Hf Hf O O O Hf O O O O O Hf O Hf Hf Hf Hf O Hf O O O Hf O Hf O O O O O Dy O O Dy Zr Dy Dy O Zr O O O Dy Dy O O", "tags": "101000101101001011110110100000111000111111111010111100001000001000010111221122212111221111121222212112122121221211111212211122222221111211122221111111111111111111111", "positions_angstrom": [[8.478, 8.424, 9.985], [10.096, 2.97, 5.988], [1.216, 9.926, 11.184], [10.276, 7.886, 8.111], [8.275, 9.634, 7.468], [0.673, 5.413, 7.229], [8.259, 4.844, 10.187], [6.567, 9.819, 5.323], [1.192, 6.358, 9.666], [0.891, 0.723, 12.13], [7.968, 6.648, 6.337], [6.449, 6.392, 13.572], [10.433, 0.871, 7.532], [6.603, 4.826, 8.329], [6.477, 4.975, 12.763], [10.237, 1.318, 5.978], [1.624, 7.785, 13.946], [9.054, 1.64, 13.176], [8.219, 1.548, 11.771], [1.573, 5.148, 10.648], [8.426, 7.992, 5.481], [4.018, 2.301, 11.054], [5.536, 1.719, 10.813], [3.906, 7.888, 7.887], [5.472, 4.096, 13.749], [9.047, 0.356, 5.353], [1.273, 0.52, 8.363], [5.052, 3.951, 6.507], [8.095, 9.594, 5.855], [8.754, 8.41, 8.419], [6.408, 2.783, 9.916], [4.365, 9.323, 10.796], [3.19, 2.697, 9.687], [2.573, 0.771, 5.823], [4.541, 2.48, 6.958], [5.128, 10.182, 5.988], [2.796, 9.612, 11.314], [0.05, 0.945, 13.516], [8.883, 9.072, 11.385], [8.157, 8.571, 12.728], [6.725, 4.406, 9.9], [5.152, 8.721, 12.058], [1.15, 6.323, 13.406], [2.71, 4.225, 9.938], [1.951, 5.769, 12.089], [2.347, 10.496, 7.259], [4.788, 7.808, 15.145], [4.578, 6.407, 7.738], [9.446, 3.795, 10.001], [0.262, 4.21, 10.839], [5.934, 5.045, 11.182], [8.985, 2.414, 10.669], [7.896, 7.128, 7.906], [5.435, 1.147, 6.67], [3.135, 2.264, 6.162], [9.962, 4.317, 6.95], [6.6, 1.681, 12.108], [4.354, 2.448, 8.564], [2.32, 7.533, 7.648], [6.473, 6.124, 5.98], [8.878, 5.3, 6.227], [1.109, 0.936, 5.143], [4.169, 8.445, 9.414], [0.96, 6.769, 8.123], [9.624, 3.639, 8.397], [4.681, 8.892, 6.873], [5.628, 5.337, 7.13], [1.919, 1.815, 9.177], [3.78, 10.468, 5.064], [0.011, 8.892, 11.658], [0.64, 2.177, 14.363], [0.889, 10.052, 9.588], [5.784, 5.629, 21.926], [7.039, 2.127, 23.507], [8.283, 3.857, 17.356], [6.078, 2.225, 19.716], [8.508, 5.631, 22.112], [5.785, 2.128, 21.925], [5.747, 0.378, 23.882], [3.318, 7.176, 18.604], [5.746, 7.384, 23.881], [10.054, 1.771, 18.068], [2.41, 7.198, 16.78], [2.222, 2.379, 18.653], [0.492, 3.88, 23.873], [9.624, 7.38, 22.4], [4.707, 1.96, 18.262], [9.786, 7.377, 20.341], [7.089, 9.456, 18.017], [3.343, 0.457, 18.538], [8.431, 0.36, 18.575], [7.042, 9.126, 23.507], [4.576, 7.34, 20.289], [3.26, 2.13, 22.121], [5.788, 9.125, 21.923], [9.622, 3.88, 22.399], [0.493, 0.379, 23.874], [1.72, 7.612, 19.688], [8.509, 9.129, 22.113], [4.653, 3.864, 20.16], [4.209, 9.045, 18.309], [4.372, 7.382, 22.411], [4.964, 3.66, 16.358], [8.189, 7.378, 23.93], [2.934, 3.88, 23.933], [4.723, 5.715, 18.128], [5.746, 3.882, 23.882], [10.272, 3.839, 20.217], [8.187, 3.88, 23.925], [1.784, 9.128, 23.507], [9.897, 5.756, 18.141], [0.492, 7.38, 23.874], [7.005, 7.309, 19.418], [1.73, 0.111, 19.682], [5.997, 5.646, 19.8], [2.547, 0.269, 16.651], [0.594, 1.997, 19.78], [0.535, 5.624, 21.917], [5.749, 0.024, 14.472], [1.786, 5.627, 23.506], [7.041, 5.63, 23.506], [2.122, 5.324, 18.697], [4.577, 0.321, 20.253], [7.088, 0.416, 20.081], [9.623, 0.38, 22.401], [3.257, 9.132, 22.121], [2.933, 0.38, 23.936], [3.258, 5.631, 22.12], [0.532, 2.128, 21.919], [8.189, 0.378, 23.928], [4.373, 0.38, 22.412], [9.752, 0.409, 20.285], [0.936, 5.617, 16.599], [0.364, 9.083, 19.819], [5.91, 9.128, 19.67], [4.374, 3.882, 22.41], [7.356, 5.563, 16.855], [3.732, 3.816, 17.959], [1.19, 5.198, 14.579], [0.534, 9.125, 21.919], [8.505, 2.129, 22.113], [1.786, 2.129, 23.505], [2.932, 7.38, 23.934], [0.462, 5.753, 19.806], [7.908, 4.234, 12.837], [7.172, 4.077, 19.382], [10.024, 6.427, 13.195], [9.749, 9.265, 18.186], [10.402, 10.098, 14.384], [9.551, 3.945, 14.132], [7.857, 8.3, 15.286], [7.834, 3.124, 15.538], [2.908, 8.805, 15.416], [6.186, 8.686, 13.883], [5.967, 2.262, 14.866], [1.139, 2.142, 16.489], [7.414, 2.028, 18.037], [9.618, 8.163, 14.295], [5.205, 0.194, 10.335], [10.173, 7.161, 15.967], [10.105, 3.977, 16.356], [8.37, 7.56, 17.409], [5.549, 5.651, 15.513], [8.444, 0.091, 11.163], [2.3, 3.965, 16.568]]}, "structure_after_r2SCAN": {"cell_angstrom": [10.5, 10.5, 29.0], "elements": "O O Si O O O O O O O Si O O O Si Si O O Si Si O O Si Si O O Si O Si Si O Si Si Si Si Si O Si Si O Si O Si O O O O O Si O O O O O O Si O O O O O O O Si O O Si O O O O O O Hf Hf Hf O O O Hf O O O O O Hf O O O Hf Hf Hf O O O Hf O O O O O Hf O O O O O O O Hf O O O O Hf O Hf O O Hf Hf O O O Hf O O O O O Hf O Hf Hf Hf Hf O Hf O O O Hf O Hf O O O O O Dy O O Dy Zr Dy Dy O Zr O O O Dy Dy O O", "tags": "101000101101001011110110100000111000111111111010111100001000001000010111221122212111221111121222212112122121221211111212211122222221111211122221111111111111111111111", "positions_angstrom": [[8.46, 8.375, 9.976], [10.096, 2.97, 5.988], [1.263, 9.822, 11.12], [10.276, 7.886, 8.111], [8.275, 9.634, 7.468], [0.673, 5.413, 7.229], [8.275, 4.8, 10.173], [6.567, 9.819, 5.323], [1.175, 6.327, 9.655], [0.905, 0.63, 12.021], [7.968, 6.648, 6.337], [6.621, 6.23, 13.516], [10.433, 0.871, 7.532], [6.603, 4.826, 8.329], [6.568, 4.83, 12.694], [10.237, 1.318, 5.978], [1.669, 7.677, 13.865], [9.102, 1.562, 13.114], [8.262, 1.493, 11.712], [1.598, 5.103, 10.598], [8.426, 7.992, 5.481], [4.053, 2.268, 11.041], [5.561, 1.668, 10.777], [3.906, 7.888, 7.887], [5.567, 3.958, 13.67], [9.047, 0.356, 5.353], [1.273, 0.52, 8.363], [5.052, 3.951, 6.507], [8.095, 9.594, 5.855], [8.754, 8.41, 8.419], [6.443, 2.722, 9.877], [4.405, 9.259, 10.793], [3.202, 2.663, 9.69], [2.573, 0.771, 5.823], [4.541, 2.48, 6.958], [5.128, 10.182, 5.988], [2.837, 9.528, 11.312], [0.09, 0.842, 13.412], [8.945, 8.998, 11.356], [8.25, 8.464, 12.692], [6.745, 4.352, 9.871], [5.21, 8.627, 12.026], [1.236, 6.211, 13.313], [2.726, 4.193, 9.879], [2.068, 5.715, 12.007], [2.347, 10.496, 7.259], [4.934, 7.611, 15.058], [4.578, 6.407, 7.738], [9.467, 3.759, 9.999], [0.288, 4.166, 10.842], [5.95, 4.962, 11.152], [9.029, 2.339, 10.596], [7.896, 7.128, 7.906], [5.435, 1.147, 6.67], [3.135, 2.264, 6.162], [9.962, 4.317, 6.95], [6.641, 1.596, 12.06], [4.354, 2.448, 8.564], [2.32, 7.533, 7.648], [6.473, 6.124, 5.98], [8.878, 5.3, 6.227], [1.109, 0.936, 5.143], [4.189, 8.416, 9.405], [0.96, 6.769, 8.123], [9.624, 3.639, 8.397], [4.681, 8.892, 6.873], [5.628, 5.337, 7.13], [1.923, 1.784, 9.204], [3.78, 10.468, 5.064], [0.071, 8.774, 11.59], [0.738, 2.081, 14.194], [0.94, 9.976, 9.534], [5.914, 5.352, 21.697], [7.169, 1.85, 23.279], [8.444, 3.639, 17.214], [6.213, 1.963, 19.5], [8.638, 5.354, 21.884], [5.915, 1.851, 21.697], [5.877, 0.101, 23.654], [3.44, 6.919, 18.403], [5.876, 7.107, 23.653], [10.19, 1.501, 17.846], [2.539, 6.951, 16.588], [2.35, 2.124, 18.457], [0.622, 3.603, 23.645], [9.754, 7.103, 22.172], [4.836, 1.688, 18.066], [9.902, 7.112, 20.111], [7.207, 9.189, 17.817], [3.468, 0.201, 18.337], [8.55, 0.106, 18.345], [7.171, 8.849, 23.279], [4.699, 7.065, 20.068], [3.39, 1.853, 21.893], [5.918, 8.848, 21.695], [9.752, 3.602, 22.171], [0.623, 0.102, 23.646], [1.83, 7.354, 19.46], [8.639, 8.852, 21.885], [4.783, 3.609, 19.938], [4.322, 8.786, 18.089], [4.502, 7.105, 22.183], [5.127, 3.421, 16.221], [8.319, 7.101, 23.702], [3.064, 3.603, 23.705], [4.844, 5.469, 17.91], [5.876, 3.605, 23.654], [10.395, 3.563, 19.991], [8.317, 3.603, 23.697], [1.914, 8.851, 23.278], [10.008, 5.476, 17.962], [0.622, 7.102, 23.646], [7.135, 7.062, 19.26], [1.843, -0.158, 19.453], [6.129, 5.39, 19.571], [2.666, 0.041, 16.46], [0.716, 1.719, 19.554], [0.665, 5.347, 21.689], [5.906, -0.145, 14.404], [1.916, 5.35, 23.277], [7.171, 5.353, 23.278], [2.254, 5.067, 18.503], [4.701, 0.046, 20.04], [7.215, 0.154, 19.859], [9.752, 0.103, 22.173], [3.387, 8.855, 21.893], [3.063, 0.103, 23.708], [3.388, 5.354, 21.891], [0.662, 1.85, 21.691], [8.318, 0.101, 23.7], [4.503, 0.103, 22.184], [9.863, 0.141, 20.059], [1.078, 5.374, 16.433], [0.48, 8.818, 19.596], [6.031, 8.871, 19.449], [4.504, 3.605, 22.182], [7.472, 5.335, 16.769], [3.859, 3.557, 17.771], [1.304, 5.032, 14.426], [0.664, 8.848, 21.691], [8.635, 1.852, 21.884], [1.916, 1.852, 23.277], [3.062, 7.103, 23.706], [0.589, 5.487, 19.6], [7.977, 4.036, 12.701], [7.317, 3.813, 19.226], [10.112, 6.291, 13.098], [9.891, 9.024, 17.954], [10.429, 10.011, 14.296], [9.667, 3.823, 13.999], [7.986, 8.11, 15.219], [7.981, 2.992, 15.386], [3.063, 8.605, 15.295], [6.316, 8.52, 13.82], [6.128, 2.097, 14.727], [1.271, 1.901, 16.288], [7.554, 1.791, 17.835], [9.728, 8.016, 14.221], [5.217, 0.142, 10.327], [10.276, 6.908, 15.831], [10.258, 3.741, 16.197], [8.506, 7.304, 17.278], [5.685, 5.459, 15.434], [8.525, 0.023, 11.151], [2.443, 3.716, 16.367]]}, "notes_on_the_results": {"known_limit": "Where our DFT code holds a lanthanide's 4f shell in the core, it uses pslibrary's PAW files with an added f projector. That projector was set by agreement with VASP, so a repeat in VASP isn't wholly independent. "}, "run_times": ["melt and quench of 2 cells with the learned potential PET-MAD, 64 runs (165 atoms): 3,005 to 5,240 s each on 4 vCPUs (AMD EPYC).", "r²SCAN relaxation in our DFT code, 128 runs (165 atoms): 149 to 958 s each on 16 vCPUs (AMD EPYC, Intel Xeon).", "HSE06 single point in our DFT code, 4 runs (165 atoms): 611 to 1,019 s each on 16 vCPUs (AMD EPYC, Intel Xeon)."]}